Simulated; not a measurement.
{"series": "Reductive elimination of H–SH from MH(SH), in the gas", "what_changes": "the central atom, M", "about": "These values are gathered from the members' own records, and the series may have further members that aren't given here. A pair of members is compared in the methods that have both. The methods disagree on it if two put it in opposite orders, each by more than any stated margin, and it's otherwise too close to tell if one is within that margin. Signs are counted likewise. A percentage is null where the mean size is within the margin. Agreement between methods doesn't show that they're right.", "quantities": [{"quantity": "the reaction's enthalpy at 298 K, in kJ/mol", "methods_and_checks": ["Single points, in Gaussian bases, on PBE0-D3(BJ) structures, with shared vibrational and spin–orbit terms. CCSD(T) is in a triple-zeta basis, with MP2's correction to quadruple zeta. A member may never have been made. The check that follows covers only the members that are marked as within it. On 16 measured enthalpies of reductive elimination (of H2, CH4, SiH4 or a halogen, mostly from groups 13 and 14), ωB97M-V is off by a mean of 11 kJ/mol (3.7%), and passes the marks that were set beforehand."], "members": [{"member": "ZnH(SH)", "note": "In ωB97M-V, the saddle is a mixture of spins (⟨S²⟩ is 0.33, against 0.00 for a pure singlet), and its energy isn't corrected for that.", "ωB97M-V": 73.7, "PBE0-D3(BJ)": 77.4, "r²SCAN-D4": 93.5, "ωB97M(2)": 75.4, "CCSD(T)": 76.7}, {"member": "SeH(SH)", "ωB97M-V": 162.7, "PBE0-D3(BJ)": 179.1, "r²SCAN-D4": 178.3, "ωB97M(2)": 169.1, "CCSD(T)": 161.5}, {"member": "TeH(SH)", "note": "Te has a degenerate ground state, whose spin–orbit lowering (about 27 kJ/mol to first order) is treated only roughly, and may be missed in part or wholly. Every method shares that error.", "ωB97M-V": 101.4, "PBE0-D3(BJ)": 118.0, "r²SCAN-D4": 112.6, "ωB97M(2)": 108.3, "CCSD(T)": 102.9}], "agreement": {"margin": 4.0, "all methods": {"on_each_member's_sign": {"agree": 3, "disagree": 0}, "on_each_pair's_order": {"agree": 3, "disagree": 0}}, "PBE0-D3(BJ) against ωB97M-V": {"on_each_member's_sign": {"agree": 3, "disagree": 0}, "on_each_pair's_order": {"agree": 3, "disagree": 0}, "mean_difference": 12.2, "mean_absolute_difference_as_percent_of_the_mean_size": 10.9, "mean_absolute_difference_in_changes_between_members_as_percent_of_their_mean_size": 14.5}, "r²SCAN-D4 against ωB97M-V": {"on_each_member's_sign": {"agree": 3, "disagree": 0}, "on_each_pair's_order": {"agree": 3, "disagree": 0}, "mean_difference": 15.5, "mean_absolute_difference_as_percent_of_the_mean_size": 13.8, "mean_absolute_difference_in_changes_between_members_as_percent_of_their_mean_size": 9.7}, "ωB97M(2) against ωB97M-V": {"on_each_member's_sign": {"agree": 3, "disagree": 0}, "on_each_pair's_order": {"agree": 3, "disagree": 0}, "mean_difference": 5.0, "mean_absolute_difference_as_percent_of_the_mean_size": 4.4, "mean_absolute_difference_in_changes_between_members_as_percent_of_their_mean_size": 5.8}, "CCSD(T) against ωB97M-V": {"on_each_member's_sign": {"agree": 3, "disagree": 0}, "on_each_pair's_order": {"agree": 3, "disagree": 0}, "mean_difference": 1.1, "mean_absolute_difference_as_percent_of_the_mean_size": 1.7, "mean_absolute_difference_in_changes_between_members_as_percent_of_their_mean_size": 4.7}}}, {"quantity": "the saddle point's enthalpy over the separate reactants at 298 K, in kJ/mol", "methods_and_checks": ["Single points, in Gaussian bases, on PBE0-D3(BJ) structures, with shared vibrational and spin–orbit terms. CCSD(T) is in a triple-zeta basis, with MP2's correction to quadruple zeta. A member may never have been made. The check that follows covers only the members that are marked as within it. A check on 9 measured activation energies (of β-hydride elimination from alkyls of B, Al and Ga, and of the decay of SiH4, Si2H6 and GeH4) missed its marks, as only 5 gave a saddle in PBE0. With ωB97M-V added for such saddles, 9 of the same cases give one, and ωB97M-V is off by a mean of 10 kJ/mol (6.3%), and most on Si2H6, whose saddle lies under its products. Its changes between like molecules are 83% off, and too few are clear for a verdict."], "members": [{"member": "ZnH(SH)", "note": "In ωB97M-V, the saddle is a mixture of spins (⟨S²⟩ is 0.33, against 0.00 for a pure singlet), and its energy isn't corrected for that.", "ωB97M-V": 283.2, "PBE0-D3(BJ)": 259.3, "r²SCAN-D4": 253.6, "ωB97M(2)": 288.5, "CCSD(T)": 266.9}, {"member": "SeH(SH)", "note": "The saddle is a singlet, and leads to products of that spin or to their complex. Reaching the triplet product needs a change of spin, and a saddle in that spin may lie lower. In enthalpy the saddle lies below the separate products, so parting those takes more than this barrier.", "ωB97M-V": 161.7, "PBE0-D3(BJ)": 154.8, "r²SCAN-D4": 152.1, "ωB97M(2)": 161.8, "CCSD(T)": 159.5}, {"member": "TeH(SH)", "note": "The saddle is a singlet, and leads to products of that spin or to their complex. Reaching the triplet product needs a change of spin, and a saddle in that spin may lie lower. Te has a degenerate ground state, whose spin–orbit lowering (about 27 kJ/mol to first order) is treated only roughly, and may be missed in part or wholly. Every method shares that error.", "ωB97M-V": 141.1, "PBE0-D3(BJ)": 130.9, "r²SCAN-D4": 126.9, "ωB97M(2)": 139.5, "CCSD(T)": 136.3}], "agreement": {"margin": 4.0, "all methods": {"on_each_member's_sign": {"agree": 3, "disagree": 0}, "on_each_pair's_order": {"agree": 3, "disagree": 0}}, "PBE0-D3(BJ) against ωB97M-V": {"on_each_member's_sign": {"agree": 3, "disagree": 0}, "on_each_pair's_order": {"agree": 3, "disagree": 0}, "mean_difference": -13.7, "mean_absolute_difference_as_percent_of_the_mean_size": 7.0, "mean_absolute_difference_in_changes_between_members_as_percent_of_their_mean_size": 12.0}, "r²SCAN-D4 against ωB97M-V": {"on_each_member's_sign": {"agree": 3, "disagree": 0}, "on_each_pair's_order": {"agree": 3, "disagree": 0}, "mean_difference": -17.8, "mean_absolute_difference_as_percent_of_the_mean_size": 9.1, "mean_absolute_difference_in_changes_between_members_as_percent_of_their_mean_size": 14.1}, "ωB97M(2) against ωB97M-V": {"on_each_member's_sign": {"agree": 3, "disagree": 0}, "on_each_pair's_order": {"agree": 3, "disagree": 0}, "mean_difference": 1.27, "mean_absolute_difference_as_percent_of_the_mean_size": 1.2, "mean_absolute_difference_in_changes_between_members_as_percent_of_their_mean_size": 4.9}, "CCSD(T) against ωB97M-V": {"on_each_member's_sign": {"agree": 3, "disagree": 0}, "on_each_pair's_order": {"agree": 3, "disagree": 0}, "mean_difference": -7.77, "mean_absolute_difference_as_percent_of_the_mean_size": 4.0, "mean_absolute_difference_in_changes_between_members_as_percent_of_their_mean_size": 9.9}}}]}